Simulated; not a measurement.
{"formula": "V4Cr", "space_group": "R-3m", "property": "optical response and colour of a metal", "method": {"name": "r²SCAN", "program": "dft", "known_error": "In our tests on 21 metals, its reflectance near 633 nm missed the measured one by 4 percentage points in the median, but by 19 to 28 in copper, TiN and AuAl₂, and in an earlier test by 38 in VN."}, "notes": ["The spectrum is that of independent particles, without local fields or spin–orbit coupling. The free electrons' damping isn't calculated, but taken as 0.1 eV. The transitions between bands are smeared by 0.1 eV, and their lifetimes, which would smooth peaks and dips, are left out.", "A reflectance is a flat surface's at normal incidence, and the colour is that of its mirror reflection in daylight. They and ε are means over polarisations. The film is free-standing and has that mean ε, and the sunlight is AM1.5G. The sphere is far smaller than the wavelength, and a value for a range is a mean over photon energy. The dip is the lowest clear local minimum from 390 to 750 nm, and its place is only rough.", "These are the figures of the magnetic order that is given, and can change much with that order. The plasma energy and colour can be far off if the moments are false.", "The lowest plasmon is taken as the first energy at which ε₁ rises through zero with an ε₂ under 2, or under 5 if that zero is sharp. The strongest peak of energy loss can lie far higher. Over 8 eV ε₁ often grazes zero, so the plasmon can be many eV wide, and another zero could have counted. Its energy hasn't been tested against measurement.", "The remaining notes are on the crystal's structure and ground state.", "r²SCAN puts the magnetic metals Cr, Fe and Co too low in energy beside many of their compounds, so one that has been made can seem unstable, most of all where that element is among its competing phases."], "caution": "The crystal's structure or ground state is in some doubt; see the notes after the results.", "structure": {"cell": {"a": 4.199, "c": 12.702}, "sites": [["V", "6c", 0, 0, 0.1937], ["V", "6c", 0, 0, 0.398], ["Cr", "3a", 0, 0, 0]], "relaxed_in": "r²SCAN", "starting_structure": "a guess, made by putting other elements into another crystal's structure, and relaxing or resizing it with learned potentials"}, "values": {"unscreened_plasma_energy_of_free_electrons_eV": 5.46, "least_unscreened_plasma_energy_over_polarisations_eV": 5.22, "polarisation_of_plasmon_and_onset": "none, as they are those of the mean ε", "lowest_plasmon_eV": 10.55, "interband_onset_eV": null, "reflectance_percent": {"450 nm": 54, "550 nm": 55, "633 nm": 54, "650 nm": 55}, "permittivity_at_633_nm": {"ε1": 2.6, "ε2": 23}, "dip_in_reflectance": {"wavelength_nm": 600, "reflectance_percent": 53}, "interband_ε2": {"0.5 eV": 99, "0.75 eV": 49, "1 eV": 36, "1.25 eV": 29, "1.5 eV": 24, "2 eV": 23, "3 eV": 25, "5 eV": 8.0}, "colour_CIELAB": {"L*": 79, "a*": -1, "b*": 0, "C*": 1}, "sunlight_absorbed_by_an_opaque_piece_percent": 37, "daylight_through_a_10_nm_film_percent": 18, "width_of_hyperbolic_range_eV": 0.0, "absorption_of_a_small_sphere_in_water_um2_per_um3": {"400 to 700 nm": 9.9, "700 to 1350 nm": 4.8}, "mean_interband_ε2_from_800_to_2500_nm": 41}, "ground_state": {"method": "r²SCAN", "program": "dft", "energy_above_hull_meV_per_atom": 17, "magnetic_order": "ferrimagnetic", "kind_of_order_is_decided_in_this_method": false}, "notes_on_the_results": {"notes": ["The free electrons' plasma energy is 5.46 eV (5.6 across c and 5.2 along c). The mean ε₁ first rises through zero at 1.75 eV, but with an ε₂ of 23 that is too damped to count as a plasmon. The lowest zero that is sharp, or has little loss, is the plasmon at 10.55 eV.", "Up to 8 eV, the mean ε₂ of the transitions between bands has local peaks of 30 at 3.6 eV and 7.4 at 7.2 eV. It is already over 1 at 0.3 eV, the lowest energy that is looked at, so no onset is given. A clear window, in which it stays under 1 just above the plasmon, is looked for only where the plasmon lies under 5 eV.", "At 633 nm, depending on the polarisation, it reflects 53% across c and 56% along c, a contrast of 3 points.", "The absorption of a small sphere of it in water has no strong, clear peak between 0.5 and 5 eV, but rises to 29 μm² per μm³ by 5 eV. The sphere's plasmon needs ε₁ near −3.5 and a small ε₂.", "The remaining notes are on the crystal's structure and ground state.", "The magnetic order is undecided, since the lowest states are too close to rank with confidence. DFT often gives a metal weak moments that the real one lacks, so this one's may not be real."]}, "run_times": {"this_property": ["r²SCAN single point with independent-particle optics (5 atoms, 1,600 k-points, 47 empty bands, spin-polarised): 18 min on 4 vCPUs (AMD EPYC)."]}}